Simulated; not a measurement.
{"formula": "Ni7Rh2Cu", "space_group": "P-1", "property": "plasma frequency and Fermi velocity", "method": {"name": "r²SCAN", "program": "The DFT code and BoltzTraP2 26.3.1", "known_error": "In our tests on 28 metals, its plasma frequencies missed the measured ones by 13% in the median and were mostly too high, most of all in the magnets Fe and FeSn, at 1.7 and 2.6 times the measured."}, "notes": ["BoltzTraP2 interpolated the bands from 7697 irreducible k-points. The sums over the Fermi surface are at 300 K, without spin–orbit coupling. The plasma frequency is Drude's, unscreened. All electrons are taken to have one mean free path λ, which isn't calculated. Correlations that make electrons heavier are left out.", "These are the figures of the magnetic order that is given, and can change much with that order.", "The remaining notes are on the crystal's structure and ground state.", "r²SCAN can give a metal moments that are too large, or that the real one lacks, and can choose the wrong order."], "caution": "The crystal's structure or ground state is in some doubt; see the notes after the results.", "structure": {"cell": {"a": 4.362, "b": 4.373, "c": 6.703, "alpha": 108.86, "beta": 102.5, "gamma": 99.67}, "sites": [["Ni", "1a", 0, 0, 0], ["Ni", "2i", 0.2032, 0.4015, 0.3971], ["Ni", "2i", 0.2982, 0.6014, 0.1], ["Ni", "2i", 0.4075, 0.8014, 0.8044], ["Rh", "2i", 0.1052, 0.2064, 0.7059], ["Cu", "1f", 0.5, 0, 0.5]], "relaxed_in": "r²SCAN", "starting_structure": "a calculated one from the Alexandria database"}, "values": {"plasma_frequency_eV": 4.48, "rms_fermi_velocity_1e5_m_per_s": 3.18, "resistivity_times_mean_free_path_1e-16_ohm_m2": 10.5, "lowest_plasma_frequency_eV": 3.85, "highest_plasma_frequency_eV": 5.18, "resistivity_times_mean_free_path_along_best_axis_1e-16_ohm_m2": 8.6, "resistivity_times_mean_free_path_along_worst_axis_1e-16_ohm_m2": 13.3, "spin_polarisation_of_current_percent": 49}, "ground_state": {"method": "r²SCAN", "program": "dft", "energy_above_hull_meV_per_atom": 23, "magnetic_order": "ferromagnetic"}, "notes_on_the_results": {"notes": ["The plasma frequency is 5.18 eV at 6° from a, 4.30 at 19° from [01−1] and 3.85 at 19° from [111], with a root mean square of 4.48.", "The resistivity times λ is 8.60 × 10⁻¹⁶ Ω m² at 5° from a, 10.6 at 9° from [01−1] and 13.3 at 27° from the normal to the ac plane, with a harmonic mean of 10.5.", "The mean plasma frequency is 3.86 eV for the majority spin and 2.27 eV for the minority spin, which add in squares. In these sums the two spins have 0.14 and 0.73 states per eV and atom, with root-mean-square velocities of 6.78 and 1.76 × 10⁵ m/s. With one relaxation time, the current's spin polarisation is 49%, in favour of the majority spin.", "The remaining notes are on the crystal's structure and ground state.", "The ground state leaves out spin–orbit coupling, which is strong on Rh, and can change or remove the moments, and with them the order and any gap."]}, "run_times": {"this_property": ["r²SCAN single point with band energies, 35 runs (10 atoms, 840 k-points, spin-polarised): from 40 s to 5.0 min (both of those: bands at 366 k-points) on 16 vCPUs, summing to 53 min.", "BoltzTraP2, band interpolation and Boltzmann transport, 3 runs (10 atoms): from 31 s (20 bands, 338 irreducible k-points) to 86 s (21 bands, 2,594 irreducible k-points) on 4 vCPUs (AMD EPYC), summing to 2.6 min.", "BoltzTraP2, band interpolation and Boltzmann transport (10 atoms, 21 bands, 7,697 irreducible k-points): 2.6 min on 32 vCPUs (Intel Xeon).", "Together these used 16 vCPU-hours."]}}